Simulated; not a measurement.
{"formula": "BaH2", "space_group": "Pnma", "property": "relaxed structure and ground state", "method": {"name": "r²SCAN0", "program": "dft", "in_general": "The crystal is relaxed with density functional theory in a plane-wave PAW code, using r²SCAN0, a hybrid of r²SCAN with a quarter of exact exchange, with spin. DFT starts from a learned potential's guess (PET-MAD or PET-OMat) where that lies near the starting structure, and from the starting structure too where the guess goes far. A few collinear magnetic orders are tried wherever a moment survives, and the relaxation keeps the starting symmetry unless such an order lowers it. All this is at 0 K, for perfectly ordered crystals, without zero-point energy, spin–orbit coupling, a Hubbard U or long-range dispersion forces. Here r²SCAN relaxes each crystal first and searches its magnetic orders. r²SCAN0 then relaxes it again on a coarser k-mesh, and its energy is corrected to the usual mesh by the change that r²SCAN shows between the two. In HSE06, where we tested it, that leaves an error of about 2 meV per atom in an insulator, and up to 20 in a metal. Where both functionals give a crystal no moments and a gap of over 0.15 eV, and r²SCAN shows that the coarser mesh displaces its structure, that is corrected in the same way.", "caveats": ["Here k is in the reciprocal axes of the conventional cell. r²SCAN0 is meant for wide gaps. In our tests, those that it put under 5 eV were 0.8 eV too wide on average."]}, "values": {"volume_Å3_per_atom": 18.51, "density_g_per_cm3": 4.17, "formation_energy_eV_per_atom": -0.685, "band_gap_eV": 4.83, "least_direct_gap_eV": 5.44, "magnetic_order": "none"}, "structure": {"cell": {"a": 6.806, "b": 4.147, "c": 7.867}, "sites": [["Ba", "4c", 0.2394, 0.25, 0.1136], ["H", "4c", 0.3545, 0.25, 0.4292], ["H", "4c", 0.4712, 0.25, 0.8197]], "relaxed_in": "r²SCAN0", "starting_structure": "a measured one from the Crystallography Open Database", "before_relaxation": {"space_group": "Pnma", "cell": {"a": 6.792, "b": 4.168, "c": 7.858}, "sites": [["Ba", "4c", 0.2397, 0.25, 0.1114], ["H", "4c", 0.354, 0.25, 0.4135], ["H", "4c", 0.457, 0.25, 0.826]]}}, "measured": ["Measured at an unlisted temperature: a = 6.792 Å, b = 4.168 Å and c = 7.858 Å (Zeitschrift für Kristallographie 209, 458, 1994; COD 8103886). The relaxed volume is 0.2% smaller. In the measured cell, the relaxed fractional coordinates put every atom but H within 0.02 Å of its measured place, and every H within 0.13 Å. A measured place of H is often rough, above all where it was found with X-rays, which hardly see H and put it too near the atom that it is bonded to."], "notes_on_the_results": {"notes": ["Relaxed BaH₂: space group Pnma, 12 atoms in the primitive cell, 18.51 Å³ per atom, 4.17 g/cm³", "Neighbours: Ba has 9 H at 2.60 to 3.00 Å. H1 has 4 Ba (1 at 2.60, 2 at 2.61 and 1 at 2.64 Å). H2 has 5 Ba (1 at 2.80, 2 at 2.91 and 2 at 3.00 Å).", "Formation energy: −0.685 eV per atom, from bcc Ba (space group Im-3m) and H₂ molecules.", "Magnetism: no moments.", "r²SCAN had relaxed the crystal to 18.51 Å³ per atom.", "Band gap (r²SCAN0): 4.83 eV, indirect, from Γ to a point near k = (0.4, 0.33, 0). The least direct gap is 5.44 eV, at a point near k = (0, 0, 0.29). On this structure r²SCAN's gap is 3.30 eV, from a point near k = (0.27, 0, 0) to a point near k = (0.4, 0.33, 0), and its least direct gap is 3.84 eV. Here k is in the reciprocal axes of the conventional cell. r²SCAN0 is meant for wide gaps. In our tests, those that it put under 5 eV were 0.8 eV too wide on average."]}, "run_times": {"this_calculation": ["r²SCAN single point, 4 runs (12 atoms): from 7 s (54 k-points, spin-polarised) to 13 s (168 k-points) on 4 vCPUs, summing to 35 s.", "r²SCAN relaxation (12 atoms, 54 k-points, 4 steps): 9 s on 4 vCPUs (AMD EPYC).", "r²SCAN0 relaxation (12 atoms, 16 k-points, 2 steps): 10 s on 16 vCPUs (AMD EPYC).", "r²SCAN single point with band energies (12 atoms, 54 k-points, bands at 86 k-points): 5 s on 16 vCPUs (AMD EPYC).", "r²SCAN single point with band energies, 2 runs (12 atoms, 54 k-points): 8 s (bands at 8 k-points) and 17 s (bands at 41 k-points) on 4 vCPUs (Intel Xeon).", "r²SCAN0 single point with band energies (12 atoms, 45 k-points, bands at 7 k-points): 13 s on 16 vCPUs (AMD EPYC).", "Together these used 12 vCPU-minutes."]}}